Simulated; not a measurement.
{"formula": "Tl3Sc2PuSe6", "space_group": "C2/m", "property": "magnetic ground state among collinear orders", "method": {"name": "r²SCAN+rVV10", "program": "dft", "known_error": "On compounds of Ce, Yb and the actinides in our tests, it told rightly whether a magnet has a net moment or is an antiferromagnet in 29 of 41, and gave moments to 30 of 43 that have no magnetic order."}, "notes": ["The moments are spins alone, and a site's is that within a sphere whose radius is about 0.4 of its atom's shortest bond.", "The values with spin–orbit coupling rest on a further run, with no atom moved and the spins started along c. All the others leave it out. A small change in an actinide's spin doesn't show that the coupling matters little.", "A partly filled 5f shell has several states in r²SCAN, and a calculation can end in one that is up to 0.1 eV per atom above the lowest, with another gap and another ranking of the magnetic orders.", "The moments on plutonium are the spins alone, without the orbital moment, which opposes the spin and is usually as large or larger. The real moments on plutonium, and their order, may be quite different, or they may vanish. With five 5f electrons plutonium's real moment is about 1 μB at most, and with six it is zero, so a larger spin here doesn't mean a larger real moment.", "r²SCAN puts the filled 5f levels of plutonium too high and the empty ones too low, so the real gap may be much wider than r²SCAN's.", "The nearest spins form triangles, whose three spins can't all be opposed. So a non-collinear order, which this search leaves out, may be lower."], "caution": "Some of these results are doubtful; see the notes after them.", "values": {"magnetic_order": "antiferromagnetic", "kind_of_order_is_decided_in_this_method": true, "net_moment_μB_per_formula_unit": 0.0, "site_moments_μB": {"Pu": [4.79, -4.79]}, "with_spin_orbit": {"sizes_of_spin_moments_μB": {"Pu": 4.6}}, "without_it_on_the_same_k_points": {"sizes_of_spin_moments_μB": {"Pu": 4.79}}, "list_of_orders": [{"order": "spins opposed in none of the Pu–Pu pairs at 6.99 Å, all at 7.01 Å and all at 7.99 Å", "energy_meV_per_magnetic_atom": -1.8}, {"order": "the ground state's order (spins opposed in all of the Pu–Pu pairs at 6.99 Å, half at 7.01 Å and none at 7.99 Å)", "energy_meV_per_magnetic_atom": -1.7}, {"order": "spins opposed in none of the Pu–Pu pairs at 6.99 Å, none at 7.01 Å and all at 7.99 Å", "energy_meV_per_magnetic_atom": -1.4}, {"order": "spins opposed in all of the Pu–Pu pairs at 6.99 Å, half at 7.01 Å and all at 7.99 Å", "energy_meV_per_magnetic_atom": -0.9}, {"order": "parallel spins", "energy_meV_per_magnetic_atom": 0}]}, "structure": {"cell": {"a": 7.006, "b": 12.123, "c": 7.985, "beta": 106.98}, "sites": [["Tl", "2a", 0, 0, 0], ["Tl", "4g", 0, 0.3386, 0], ["Sc", "4h", 0, 0.167, 0.5], ["Pu", "2d", 0, 0.5, 0.5], ["Se", "4i", 0.2143, 0, 0.6966], ["Se", "8j", 0.2429, 0.3243, 0.7014]], "relaxed_in": "r²SCAN+rVV10", "starting_structure": "a calculated one from the Alexandria database"}, "ground_state": {"method": "r²SCAN+rVV10", "program": "dft", "energy_above_hull_meV_per_atom": 8}, "notes_on_the_results": {"notes": ["By their coarse meshes of k-points, the list's energies can be several meV off.", "Spins are opposed in 2/3 of the Pu–Pu pairs at 7.00 Å and in none at 7.98 Å. The spins form alternating (110) layers, 5.9 Å apart. With its spins parallel, the net moment is 5.00 μB per formula unit, which counts the spin outside the spheres too.", "This is the lowest state found from six collinear starts. The list's distances and energies, per Pu, are from rougher runs with fewer k-points, on the structure relaxed from parallel spins. With the two compared states relaxed and with the full k-points, this state lies 2.0 meV per Pu below parallel spins. The order that is lowest in the list has no final run to set against this one, so the pattern of the opposed spins is in doubt. The list leaves out further states, from −0.2 up.", "In its magnetic order, a distortion strains the crystal by up to 0.3%, which is averaged out in the structure that is given.", "The ground state's band edges weren't searched for again with spin–orbit coupling, so its gap with that may be too wide."]}}